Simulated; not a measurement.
{"formula": "NaSm3SiS7", "space_group": "P6_3", "property": "dielectric response", "method": {"name": "r²SCAN perturbation theory, at 0 K", "program": "our DFT code", "known_error": "In our tests against measurements, in r²SCAN, electronic permittivities of main-group and closed-shell compounds were typically 4% too high (65 crystals), and static ones under 20 were 4% off (85, mostly measured at room temperature), but no tested crystal had 4f in the core without being an oxide."}, "notes": ["The indices and the reflectance, at normal incidence, hold well below the gap and above the vibrations, and the polarisability is by Clausius and Mossotti's relation. A single permittivity is a mean over directions, and the single index and the reflectance follow from the mean electronic permittivity. The principal indices are listed lowest first, and the birefringence is their spread.", "Tensors have x along a and y in the plane of a and b, and a Born tensor is that of the atom at its site's listed position, with a row for each direction of the field. An element's sites are numbered in the structure's order.", "The listed frequencies are harmonic, at Γ and transverse, with each degenerate set given once. Stability away from Γ wasn't calculated.", "The static permittivity is for a cell that keeps its shape, so it leaves out any part from a piezoelectric strain.", "The remaining notes are on the crystal's structure and ground state.", "Sm is calculated as trivalent, with its 4f electrons held in the core, so their moment and levels are left out. Its PAW file is pslibrary's, regenerated with an added f projector that was set by agreement with VASP.", "Sm's empty 4f level may really lie below the conduction band, and narrow the gap.", "The gap in r²SCAN is usually too narrow, unless a real 4f level lies inside it."], "values": {"static_permittivity": 15.2, "electronic_permittivity": 6.3, "ionic_permittivity": 8.92, "refractive_index": 2.51, "principal_refractive_indices": [2.504, 2.504, 2.524], "birefringence": 0.02, "reflectance_below_the_gap": 0.185, "electronic_polarisability_Å3_per_formula_unit": 39.0, "static_permittivity_tensor": [[13.9, 0, 0], [0, 13.9, 0], [0, 0, 17.9]], "electronic_permittivity_tensor": [[6.27, 0, 0], [0, 6.27, 0], [0, 0, 6.37]], "born_charges_e": [{"site": "Na", "mean": 0.92, "tensor": [[0.94, -0.01, 0], [0.01, 0.94, 0], [0, 0, 0.88]]}, {"site": "Sm", "mean": 4.02, "tensor": [[3.74, -0.01, -0.28], [0.08, 4.37, -0.51], [-0.19, -0.14, 3.96]]}, {"site": "Si", "mean": 2.92, "tensor": [[2.67, 0.21, 0], [-0.21, 2.67, 0], [0, 0, 3.42]]}, {"site": "S1", "mean": -2.04, "tensor": [[-1.74, -0.09, 0], [0.09, -1.74, 0], [0, 0, -2.63]]}, {"site": "S2", "mean": -2.57, "tensor": [[-3.11, -0.23, -0.06], [-0.34, -1.74, 0.1], [-0.01, 0.12, -2.85]]}, {"site": "S3", "mean": -2.06, "tensor": [[-2.48, 0.05, -0.03], [0.13, -2.03, 0.23], [-0.15, 0.19, -1.66]]}], "infrared_active_frequencies_cm-1": [53, 80, 104, 122, 138, 140, 158, 164, 183, 196, 201, 222, 223, 238, 250, 250, 282, 299, 316, 396, 494, 550], "permittivity_that_each_adds": [0.49, 0.1, 0.08, 1.41, 0.42, 1.74, 0.65, 1.08, 0.3, 0.0, 0.01, 0.5, 0.3, 0.1, 0.0, 1.03, 0.18, 0.12, 0.0, 0.0, 0.25, 0.13], "other_optical_frequencies_cm-1": [81, 86, 88, 88, 106, 124, 149, 168, 180, 197, 205, 206, 211, 227, 243, 253, 265, 269, 300, 303, 312, 395, 512, 555], "highest_polar_longitudinal_frequency_cm-1": 570}, "structure": {"cell": {"a": 10.153, "c": 5.735}, "sites": [["Na", "2a", 0, 0, 0], ["Sm", "6c", 0.1255, 0.3609, 0.2697], ["Si", "2b", "1/3", "2/3", 0.8582], ["S", "2b", "1/3", "2/3", 0.4918], ["S", "6c", 0.0898, 0.2585, 0.7488], ["S", "6c", 0.1129, 0.5901, 0.0045]], "relaxed_in": "r²SCAN", "starting_structure": "a calculated one from the Materials Project"}, "ground_state": {"method": "r²SCAN", "program": "our DFT code", "energy_above_hull_meV_per_atom": 24, "magnetic_order_without_4f_moments": "none"}, "notes_on_the_results": {"notes": ["Of the 8.92 that the ions add to the mean permittivity, 1.74 comes from the vibration at 140 cm⁻¹ (kinetic energy 57% S, 22% Sm and 19% Si), 1.41 from that at 122 cm⁻¹ (60% S, 25% Na and 13% Sm) and 1.08 from that at 164 cm⁻¹ (69% S, 16% Na and 15% Sm). The lowest vibration that adds 0.1 or more is at 53 cm⁻¹ (85% Sm and 15% S), and adds 0.49. The polar vibrations' mean frequency, weighted by what each adds and taken over inverse squares, is 131 cm⁻¹.", "The lowest optical vibration's kinetic energy is 85% Sm and 15% S, and the highest one's 63% Si and 37% S."]}, "run_times": {"this_property": ["Our DFT code, r²SCAN DFPT Γ-point phonons, permittivity and Born charges with their ground state (24 atoms, 45 k-points, 96-point k-mesh for the field's response in a reduced basis): 14 min on 16 vCPUs (AMD EPYC)."]}}